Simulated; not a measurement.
{"formula": "Ba2CaAl2P4", "space_group": "C2/m", "property": "point defect", "of": {"defect": "Si on Al's site"}, "method": {"name": "r²SCAN+rVV10 supercell at one k-point, searched from several starting structures in PBEsol, corrected for its size, and set against HSE06's band edges", "program": "VASP 6.6.1, with our DFT code for the band edges and the permittivity, and pydefect 0.10.1 for the correction"}, "notes": ["Charges from +1 to −1 were calculated, in a supercell of 54 atoms whose images lie 10.7 Å apart. There, at one mean-value k-point, away from Γ, VASP relaxed twelve defect structures with PBEsol, and then, with r²SCAN+rVV10, the best at each charge that the defect held. A relaxation stops, often at its first step in the second functional, once it is predicted to gain under 4 meV more in the first or 8 meV in the second, and that gain is counted. One that runs out of steps may have up to 50 meV left. The size correction (after Kumagai and Oba) uses a static permittivity of 14.5 to 17.1 by axis.", "Only the nearest neighbours are listed, so longer bonds may be left out."], "caution": "The crystal's structure or ground state is in some doubt; see the notes after the results.", "values": {"host_band_gap_eV": 1.01, "stable_charges": [1, 0], "transition_levels": [{"charges": "+1/0", "above_valence_band_eV": 1.0, "below_conduction_band_eV": 0.02, "kind": "shallow donor"}], "formation_energy_with_fermi_level_at_valence_band_top_eV": {"+1": 0.03, "0": 1.03, "-1": 2.84}, "formation_energy_with_fermi_level_in_mid_gap_eV": 0.54, "growth_for_these_energies": {"favours_the_defect": "most", "chemical_potentials_from_elements_at_0_K_eV": {"Si": -0.47, "Al": -1.13}, "in_equilibrium_with": ["the phases into which the crystal would decompose, in its place", "solid Ca₃Al₂P₄ from the Materials Project", "solid Ca₃Si₂P₄ from the Materials Project"]}}, "structure": {"cell": {"a": 15.568, "b": 4.015, "c": 7.581, "beta": 109.69}, "sites": [["Ba", "4i", 0.1233, 0, 0.5421], ["Ca", "2a", 0, 0, 0], ["Al", "4i", 0.329, 0, 0.0229], ["P", "4i", 0.2109, 0, 0.1747], ["P", "4i", 0.4723, 0, 0.2469]], "relaxed_in": "r²SCAN+rVV10", "starting_structure": "a calculated one from the Alexandria database"}, "ground_state": {"method": "r²SCAN+rVV10", "program": "our DFT code", "energy_above_hull_meV_per_atom": 6, "magnetic_order": "none"}, "notes_on_the_results": {"notes": ["Aligned by the mean electrostatic potential, HSE06's valence-band top lies 0.27 eV below r²SCAN+rVV10's, and its conduction-band bottom 0.11 eV above r²SCAN+rVV10's, whose gap is 0.64 eV with the supercell's settings. Unless it is said below, a deep level stays put while those edges move, so its depth changes by that edge's shift.", "The level (+1/0) is shallow: no deeper state of its electron was found by a search that began in PBEsol, and a hydrogen-like model with a calculated band mass of 0.34 free-electron masses binds it by roughly 0.018 eV. No negative state was found to be stable in the gap (though the crossing (+1/−1) lies only 0.39 eV inside the conduction band).", "At a charge of +1, it has 4 P at 2.18 to 2.36 Å, where Al had 4 P at 2.30 to 2.48 Å.", "At a charge of −1 it or the atoms near it can rearrange, but the best such structure that was found misses being stable by 0.79 eV where it comes nearest: it has 3 P at 2.18 to 2.35 Å, where Al had 4 P at 2.30 to 2.48 Å (of which 1 P is now 3.88 Å away), and lies 1.2 Å off the site.", "These energies put the crystal 6 meV per atom above its competing phases of other formulas, which is within the functional's error, so it is taken as level with them, which narrows the chemical potentials' range or fixes them.", "The remaining notes are on the crystal's structure and ground state.", "At its size, the gap in r²SCAN+rVV10 is typically 20 to 40% too narrow, by our tests, and can be under half the real one."], "on_the_method": {"known_error": "Twenty donors' levels were 0.15 eV from measured ones on average, but the seven deeper than 0.1 eV were 0.4 off and the worst 1.4; formation energies were 0.5 eV off for Schottky and Frenkel pairs, nearly all in halides, and a like calculation of neutral oxygen vacancies was 0.8 eV off."}}, "run_times": {"this_property": ["Our DFT code, r²SCAN single point, 2 runs (9 atoms): 9 s (48 k-points) and 17 s (200 k-points) on 4 vCPUs (AMD EPYC).", "Our DFT code, r²SCAN single point with band energies (9 atoms, 108 k-points, bands at 179 k-points): 9 s on 16 vCPUs (AMD EPYC).", "Our DFT code, r²SCAN single point with band energies, 2 runs (9 atoms, 108 k-points): 12 s (bands at 37 k-points) and 20 s (bands at 32 k-points) on 4 vCPUs (AMD EPYC).", "Our DFT code, HSE06 single point with band energies (9 atoms, 80 k-points, bands at 3 k-points): 2.0 min on 16 vCPUs (AMD EPYC).", "Our DFT code, r²SCAN single point with band energies (9 atoms, 96 k-points, bands at 4 k-points): 12 s on 4 vCPUs (AMD EPYC).", "Our DFT code, r²SCAN DFPT Γ-point phonons, permittivity and Born charges with their ground state (9 atoms, 200 k-points, 945-point k-mesh for the density and further k-points of its own for the field's response): 1.7 min on 16 vCPUs (AMD EPYC).", "pydefect, finite-size charge corrections, 17 runs: 2 to 4 s each on 4 vCPUs (Intel Xeon), summing to 38 s.", "Its runs, timed or not, include those on the perfect crystal, and any on an element, but not those behind its hull of competing phases."]}}